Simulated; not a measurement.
{"step": "Al(CH3CH(CH2)CH3)(acac)* → Al(acac)* + CH3CH(CH2)CH3*", "abbreviations": {"CH3CH(CH2)CH3": "isobutyl, C4H9", "acac": "acetylacetonate, C5H7O2"}, "face": "IrAl(110)", "about": "Part of a network of reactions for the thermal atomic layer deposition of IrAl on itself. The slab was cut from the crystal at rev-vdW-DF2's lattice (a = 3.006 Å), and is 6.5 Å thick, with its lowest 50% of atoms held and Al and Ir outermost. In rev-vdW-DF2 it had the lowest surface energy, by only 1 to 3%, of 8 endings of 5 low-index faces that aren't polar, each in its smallest cell, at chemical potentials midway between those of the film's equilibria with its two neighbouring solids. In rev-vdW-DF2's tests of this slab with Cl, CO and an adatom, a finer k-mesh than the energies' moved an energy of adsorption by up to 0.04 eV (2.2%), a wider cell (where the site was the same) by 0.02 eV (1.0%), and more held layers by 0.08 eV (4.1%), where the percentages are of those energies' mean size.", "method": "Plane-wave PAW DFT in our DFT code. rev-vdW-DF2 made the structures and vibrations, from starts that learned potentials proposed, and r²SCAN+rVV10, optB88-vdW and RPBE are single points on those structures. optB88-vdW is close kin to rev-vdW-DF2, so their agreement shows little, and RPBE has no dispersion, so it binds large fragments too weakly. A star marks what is adsorbed. Each fragment is alone in its cell on a clean face, where a film that grows is crowded and rough. Energies are electronic, with no zero-point energy unless they say so. The slab is Al56Ir56, with its lowest 56 atoms held, in a cell of 1.79 nm² by 27.5 Å, with a dipole correction. Its k-mesh is 2×2 shifted for structures and 2×2 shifted for energies, which are extrapolated from a Gaussian smearing of 0.2 eV. Each energy had a search for lower electronic states. rev-vdW-DF2's also tested for a magnet, and the other methods have spin only where it found one. Wavenumbers are with the slab held still, so by the reduced mass the stretch of a bond to one of its atoms is too low, by up to about half where that atom is much the lighter. Reactants and products are each at their lowest found, and apart, from runs that aren't among those timed here. Atoms count as bonded within 1.22 times the sum of their covalent radii plus 0.1 Å, and hollows of different stacking aren't told apart.", "search": "The learned potential PET-MAD began 18 scans and 40 guesses with the bonds half made, and refined the lowest, which it also tried at 24 other places. Another learned potential climbed from 32 copies of the lowest tops. DFT tried 1 of the lowest paths, and a lower one may exist. Moves between sites and conformers are taken to be faster than the step. One calculator jumped between all these structures, which is the likely cause of any warning on its trajectory's energy.", "known_errors": ["Against 15 barriers of small molecules on Ru, Rh, Ir and NiAl, derived from measurements (three are those of functionals that match molecular beams, one of them RPBE), the mean absolute error was 0.41 eV (46% of the mean size) in rev-vdW-DF2, 0.50 (55%) in r²SCAN+rVV10, 0.35 (39%) in optB88-vdW and 0.16 (18%) in RPBE. On average rev-vdW-DF2 put the 7 from the gas 0.56 eV (77%) too low, the 5 splittings on the surface 0.29 eV (31%) too low and the 3 recombinations 0.28 eV (22%) too high. In rev-vdW-DF2, 29 differences between them of over 0.2 eV (0.87 on average) were 58% off, and 86% had the right sign. So rev-vdW-DF2 missed our pass mark (0.2 eV and 25%, with differences under 50% off and 85% right in sign). RPBE met it. Trends between faces are barely tested. No measured case had a halogen, a precursor or a large ligand, or was on Mo or a silicide.", "In all 26 whole reactions that were checked against tabulated enthalpies (of metal halides, carbonyls and RuO₄), all four methods put the way from the gaseous precursor to the film too far uphill, by a mean 1.6 to 1.9 eV a molecule (47% to 57% of the mean size). Their spread doesn't show this error, and how it's shared among the steps is unknown.", "A random 162 steps were searched again on PET-MAD alone, about three times as hard and from another seed. In rev-vdW-DF2 its top was over 0.1 eV lower (about 14% of a typical barrier) in 24, and that much higher in 11. Only 10 of the lower ones were converged saddles that lead to the products, and those were at most 0.5 eV lower.", "As a test of the program alone, VASP made r²SCAN+rVV10 single points on the same structures for 1099 steps of smaller fragments without spin. Its barriers differed from our DFT code's by a mean 0.004 eV (0.6% of their mean size), and by at most 0.03."], "outcome": "The top is a saddle that was converged on DFT's forces, with a negative curvature along its mode. DFT relaxations from its two sides gave the structures before and after it. Those could stop at 0.05 eV/Å, so either may be a shelf and no true minimum.", "top_above_the_reactants_eV": {"r²SCAN+rVV10": 1.03, "optB88-vdW": 1.0, "RPBE": 0.13}, "reaction_energy_eV": {"rev-vdW-DF2": 0.19, "r²SCAN+rVV10": 0.2, "optB88-vdW": 0.21, "RPBE": -0.75, "range": "0.96 eV, 284% of their mean size (0.02 eV without RPBE)", "signs": "differ, but only by RPBE's"}, "rates": {"about": "By transition-state theory, at kT/h over the highest in free energy of the top and the two sides, with no tunnelling, diffusion or count of equivalent paths. Where two fragments meet, a constant is per site, and is to be multiplied by both coverages. The adsorbate's atoms vibrate harmonically on a rigid slab, with imaginary modes and those under 50 cm⁻¹ raised to that, which understates the entropy of what is loosely bound.", "°C": [200, 300, 400], "forward": {"rev-vdW-DF2_zero_point_change_to_the_top_eV": 0.02, "rev-vdW-DF2_prefactor_over_the_top_at_300_°C_per_s": "8.7e+14", "log10_rate_constant_per_s": {"rev-vdW-DF2": [3.9, 5.9, 7.3], "r²SCAN+rVV10": [3.7, 5.7, 7.1], "optB88-vdW": [4.1, 6.0, 7.4], "RPBE": [13.0, 13.1, 13.1], "range": [9.3, 7.4, 6.0], "range_without_RPBE": [0.4, 0.3, 0.3]}}, "backward": {"rev-vdW-DF2_zero_point_change_to_the_top_eV": 0.02, "rev-vdW-DF2_prefactor_over_the_top_at_300_°C_per_s": "2.0e+12", "log10_rate_constant_per_s": {"rev-vdW-DF2": [3.4, 4.9, 6.0], "r²SCAN+rVV10": [3.2, 4.8, 5.9], "optB88-vdW": [3.8, 5.3, 6.3], "RPBE": [2.4, 3.8, 4.8], "range": [1.4, 1.5, 1.5], "range_without_RPBE": [0.6, 0.5, 0.4]}}}, "in_rev-vdW-DF2": {"apart": {"Al(CH3CH(CH2)CH3)(acac)*": "Al to 2 Al and 1 Ir; C to 1 Ir (×3); O to 1 Al (×2)", "Al(acac)*": "Al to 2 Al and 2 Ir", "CH3CH(CH2)CH3*": "C to 1 Ir"}, "along_the_path": {"before": {"eV_against_the_top_on_the_structures_mesh": -0.33, "parting_Al1–C2_Å": 2.07, "bonded": "Al to 2 Al and 2 Ir"}, "top": {"eV_against_the_top_on_the_structures_mesh": 0.0, "parting_Al1–C2_Å": 3.16, "bonded": "Al to 1 Al and 1 Ir; C to 1 Ir"}, "after": {"eV_against_the_top_on_the_structures_mesh": -0.75, "parting_Al1–C2_Å": 4.62, "bonded": "Al to 2 Al and 2 Ir; C to 1 Ir"}}, "at_the_top": {"bonds_to_the_slab_Å": {"Al1–Ir(s)": [2.31], "Al1–Al(s)": [3.07], "C2–Ir(s)": [2.22]}, "own_bonds_Å": {"C2–C5": 1.54, "C5–C7": 1.53, "C5–C11": 1.54, "C15–C19": 1.49, "Al1–O20": 1.81, "C19–O20": 1.3, "C19–C21": 1.4, "C21–C23": 1.4, "C23–C24": 1.49, "Al1–O28": 1.81, "C23–O28": 1.3}, "bader_charge_e": 0.93, "bader_charges_e": {"Al1": 2.16, "C2": -0.2, "C5": 0.08, "C7": 0.02, "C11": 0.02, "C15": 0.02, "C19": 0.72, "O20": -1.31, "C21": -0.03, "C23": 0.73, "C24": 0.02, "O28": -1.32}, "work_function_eV": {"clean": 5.18, "with_it": 3.64}, "d_band_centre_of_the_bonded_atoms_when_clean_eV": -1.7, "largest_move_of_a_slab_atom_Å": 0.25, "wavenumbers_cm-1": "35i 18 27 36 53 71 85 92 111 124 141 143 150 167 176 205 229 252 267 273 359 381 404 407 416 540 546 553 613 646 686 692 794 798 892 901 935 941 946 1003 1009 1016 1018 1022 1068 1130 1172 1199 1236 1264 1287 1317 1336 1340 1349 1355 1360 1377 1411 1413 1413 1419 1429 1432 1443 1451 1492 1530 2777 2885 2894 2906 2928 2944 2952 2965 2981 2992 2995 3005 3009 3058 3059 3125", "structure_Å": "Al1 0.00 0.00 2.07; C2 -1.86 -2.56 2.05; H3 -2.26 -3.60 2.08; H4 -0.80 -2.70 2.31; C5 -2.55 -1.88 3.26; H6 -2.13 -0.86 3.39; C7 -4.06 -1.72 3.14; H8 -4.53 -2.66 2.79; H9 -4.34 -0.92 2.45; H10 -4.50 -1.47 4.12; C11 -2.21 -2.70 4.51; H12 -1.13 -2.89 4.60; H13 -2.55 -2.19 5.43; H14 -2.71 -3.68 4.47; C15 1.33 -1.42 5.71; H16 1.14 -1.16 6.75; H17 2.41 -1.33 5.49; H18 1.06 -2.47 5.53; C19 0.58 -0.55 4.76; O20 0.67 -0.89 3.50; C21 -0.15 0.56 5.20; H22 -0.18 0.76 6.27; C23 -0.84 1.43 4.34; C24 -1.61 2.61 4.84; H25 -1.54 2.72 5.93; H26 -1.23 3.51 4.34; H27 -2.66 2.50 4.53; O28 -0.84 1.27 3.06; Al(s) -1.97 0.96 -0.07; Ir(s) 0.55 0.07 -0.17; Ir(s) -2.01 -1.68 0.01"}}, "notes": ["Whatever has over nine atoms other than H is in a wider cell than the rest. Each energy is taken against its own cell's clean slab."], "run_times": ["a search for a fragment's poses with the learned potential PET-MAD (140 atoms): 1,701 s on 16 vCPUs (Intel Xeon).", "a search for a step's saddles with the learned potential PET-MAD (140 atoms): 1,881 s on 16 vCPUs (Intel Xeon).", "rev-vdW-DF2 search for a saddle and its ends in our DFT code, with the learned potential PET-MAD choosing the steps, 2 runs (140 atoms): 394 to 1,011 s each on 16 vCPUs (AMD EPYC, Intel Xeon).", "rev-vdW-DF2 relaxation of a slab in our DFT code (112 atoms): 81 s on 16 vCPUs (AMD EPYC).", "rev-vdW-DF2 single point on a slab in our DFT code, with a search for lower electronic states, 3 runs (112 to 140 atoms): 55 to 534 s each on 16 vCPUs (AMD EPYC).", "r²SCAN+rVV10 single point on a slab in our DFT code, with a search for lower electronic states, 2 runs (112 to 140 atoms): 202 to 1,126 s each on 16 vCPUs (AMD EPYC, Intel Xeon).", "optB88-vdW single point on a slab in our DFT code, with a search for lower electronic states, 2 runs (112 to 140 atoms): 62 to 88 s each on 16 vCPUs (AMD EPYC).", "RPBE single point on a slab in our DFT code, with a search for lower electronic states, 2 runs (112 to 140 atoms): 48 to 143 s each on 16 vCPUs (AMD EPYC, Intel Xeon).", "searches for saddles and their ends with a learned potential, and not DFT (140 atoms): 17 s on one shared H100.", "rev-vdW-DF2 force constants of an adsorbate by finite differences in our DFT code, 5 runs (140 atoms): 1,005 to 3,922 s each on 16 vCPUs (AMD EPYC, Intel Xeon)."]}